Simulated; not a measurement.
{"formula": "Y2Zr8O19", "space_group": "P-4m2", "property": "electric field gradients and quadrupole couplings", "method": {"name": "r²SCAN", "program": "dft", "known_error": "In our tests on 74 crystals, 83 quadrupole couplings of various elements lay typically 10% from the measured ones, and within 25% four times in five, though small ones can be far off."}, "notes": ["The gradients are for atoms at rest. Vzz is the tensor's principal value of largest size. A coupling is the size of eQVzz/h, for the isotope's tabulated quadrupole moment Q (Stone, IAEA, INDC(NDS)-0833, 2021). A site's number counts its element's sites in the structure's order.", "The remaining notes are on the crystal's structure and ground state.", "The gap in r²SCAN is typically 20 to 30% too narrow, by our tests."], "caution": "Some of these results are doubtful; see the notes after them.", "values": {"sites": {"Y": {"Vzz_1e21_V_per_m2": 1.67, "asymmetry": 0.4}, "Zr1": {"Vzz_1e21_V_per_m2": -6.12, "asymmetry": 0.82, "isotope": "91Zr", "quadrupole_coupling_size_MHz": 26.0, "highest_NQR_line_MHz": 7.09}, "Zr2": {"Vzz_1e21_V_per_m2": -3.84, "asymmetry": 0.76, "isotope": "91Zr", "quadrupole_coupling_size_MHz": 16.3, "highest_NQR_line_MHz": 4.5}, "Zr3": {"Vzz_1e21_V_per_m2": 4.32, "asymmetry": 0.17, "isotope": "91Zr", "quadrupole_coupling_size_MHz": 18.4, "highest_NQR_line_MHz": 5.48}, "Zr4": {"Vzz_1e21_V_per_m2": -5.11, "asymmetry": 0.26, "isotope": "91Zr", "quadrupole_coupling_size_MHz": 21.7, "highest_NQR_line_MHz": 6.43}, "O1": {"Vzz_1e21_V_per_m2": 0.97, "asymmetry": 0.0, "Vzz_axis": "along c", "isotope": "17O", "quadrupole_coupling_size_MHz": 0.599, "highest_NQR_line_MHz": 0.18}, "O2": {"Vzz_1e21_V_per_m2": -1.52, "asymmetry": 0.0, "Vzz_axis": "along c (towards a neighbouring O)", "isotope": "17O", "quadrupole_coupling_size_MHz": 0.944, "highest_NQR_line_MHz": 0.283}, "O3": {"Vzz_1e21_V_per_m2": -2.82, "asymmetry": 0.0, "Vzz_axis": "along c", "isotope": "17O", "quadrupole_coupling_size_MHz": 1.74, "highest_NQR_line_MHz": 0.523}, "O4": {"Vzz_1e21_V_per_m2": 0.7, "asymmetry": 0.77, "Vzz_axis": "along c", "isotope": "17O", "quadrupole_coupling_size_MHz": 0.435, "highest_NQR_line_MHz": 0.12}, "O5": {"Vzz_1e21_V_per_m2": -0.54, "asymmetry": 0.37, "Vzz_axis": "at right angles to c", "isotope": "17O", "quadrupole_coupling_size_MHz": 0.336, "highest_NQR_line_MHz": 0.098}, "O6": {"Vzz_1e21_V_per_m2": 0.65, "asymmetry": 0.33, "Vzz_axis": "at right angles to c", "isotope": "17O", "quadrupole_coupling_size_MHz": 0.403, "highest_NQR_line_MHz": 0.118}, "O7": {"Vzz_1e21_V_per_m2": -2.95, "asymmetry": 0.02, "Vzz_axis": "at right angles to c", "isotope": "17O", "quadrupole_coupling_size_MHz": 1.83, "highest_NQR_line_MHz": 0.547}, "O8": {"Vzz_1e21_V_per_m2": -1.42, "asymmetry": 0.8, "Vzz_axis": "along c", "isotope": "17O", "quadrupole_coupling_size_MHz": 0.88, "highest_NQR_line_MHz": 0.241}, "O9": {"Vzz_1e21_V_per_m2": 1.37, "asymmetry": 0.7, "Vzz_axis": "at right angles to c", "isotope": "17O", "quadrupole_coupling_size_MHz": 0.845, "highest_NQR_line_MHz": 0.235}, "O10": {"Vzz_1e21_V_per_m2": 1.2, "asymmetry": 0.46, "Vzz_axis": "at right angles to c", "isotope": "17O", "quadrupole_coupling_size_MHz": 0.742, "highest_NQR_line_MHz": 0.214}, "O11": {"Vzz_1e21_V_per_m2": -0.71, "asymmetry": 0.11, "Vzz_axis": "at right angles to c", "isotope": "17O", "quadrupole_coupling_size_MHz": 0.442, "highest_NQR_line_MHz": 0.132}}}, "structure": {"cell": {"a": 3.623, "c": 26.03}, "sites": [["Y", "2g", 0, 0.5, 0.4415], ["Zr", "2g", 0, 0.5, 0.0488], ["Zr", "2g", 0, 0.5, 0.2454], ["Zr", "2g", 0, 0.5, 0.6555], ["Zr", "2g", 0, 0.5, 0.8532], ["O", "1a", 0, 0, 0], ["O", "1b", 0.5, 0.5, 0], ["O", "1c", 0.5, 0.5, 0.5], ["O", "2e", 0, 0, 0.1017], ["O", "2e", 0, 0, 0.2028], ["O", "2e", 0, 0, 0.3031], ["O", "2e", 0, 0, 0.4022], ["O", "2f", 0.5, 0.5, 0.0942], ["O", "2f", 0.5, 0.5, 0.1898], ["O", "2f", 0.5, 0.5, 0.287], ["O", "2f", 0.5, 0.5, 0.3855]], "relaxed_in": "r²SCAN", "starting_structure": "a calculated one from the Alexandria database"}, "ground_state": {"method": "r²SCAN", "program": "dft", "energy_above_hull_meV_per_atom": 103, "magnetic_order": "none"}, "notes_on_the_results": {"notes": ["By Löwdin's projections, O2's p orbital along the axis of Vzz holds 1.69 electrons, and the two across it 1.67 each on average; O3's p orbital along the axis of Vzz holds 1.71 electrons, and the two across it 1.68 each on average; O7's p orbital along the axis of Vzz holds 1.66 electrons, and the two across it 1.66 each on average. These counts move charge from anions to cations, so they compare only between sites with like neighbours, and to about 0.03 electron. In our tests an imbalance of under 0.2 electron followed the gradient poorly.", "Where the asymmetry is near 1, Vzz's sign and axis say little."]}, "run_times": {"this_property": ["r²SCAN single point with electric field gradients (29 atoms, 100 k-points): 32 s on 4 vCPUs (AMD EPYC).", "r²SCAN single point (29 atoms, 100 k-points): 50 s on 4 vCPUs (AMD EPYC).", "Together these used 5.5 vCPU-minutes."]}}